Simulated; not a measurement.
{"formula": "Pd9Au2Sn", "space_group": "P4/mmm", "property": "band gap", "method": {"name": "HSE06, without phonons or spin–orbit coupling", "program": "dft", "known_error": "In our tests HSE06 closed several narrow gaps, of up to 0.3 eV, and an optical one of 0.75 eV. A zero can also be false where the real crystal has a lower symmetry."}, "values": {"band_gap_eV": 0.0, "band_gap_with_spin_orbit_eV": null}, "structure": {"cell": {"a": 4.01, "c": 11.696}, "sites": [["Pd", "1a", 0, 0, 0], ["Pd", "2e", 0, 0.5, 0.5], ["Pd", "2g", 0, 0, 0.333], ["Pd", "4i", 0, 0.5, 0.1652], ["Au", "2h", 0.5, 0.5, 0.334], ["Sn", "1c", 0.5, 0.5, 0]], "relaxed_in": "r²SCAN", "starting_structure": "a calculated one from the Alexandria database"}, "ground_state": {"method": "r²SCAN", "program": "dft", "energy_above_hull_meV_per_atom": 14, "band_gap_eV": 0.0, "band_gap_with_spin_orbit_eV": 0.0, "magnetic_order": "none"}, "notes_on_the_results": {"notes": ["HSE06 with spin–orbit coupling wasn't run, since so plain a metal would have no gap with it either."]}, "run_times": {"this_property": ["HSE06 single point with band energies (12 atoms, 147 k-points, bands at 12 k-points): 49 s on 16 vCPUs (AMD EPYC)."]}}